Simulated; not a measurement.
{"formula": "Gd3AgGeS7", "space_group": "P6_3", "property": "relaxed structure and formation energy", "method": {"name": "r²SCAN", "program": "dft", "known_error": "On compounds other than oxides and halides in our tests, it missed measured formation enthalpies by 0.06 eV per atom and volumes by 1.6% on average. Its competing phases and elements may have used any of our builds. Put on one zero, their energies agreed within 0.13 meV per atom in nine of ten, but about one magnetic run in fifty ended in another state."}, "notes": ["The hull is built from a list of measured and predicted phases of these elements, in the same method. Most of those were relaxed by a learned potential and then loosely by DFT, which in a few left the potential's cell as it was.", "In our tests the cohesive energies of 22 transition metals missed by 0.4 eV per atom on average, and a compound carries its elements' errors in proportion.", "A label such as S1 counts that element's sites, in the structure's order.", "Our list of phases has no other structure of this formula, so none was compared.", "The gap in r²SCAN is typically 20 to 30% too narrow, by our tests.", "r²SCAN can choose the wrong magnetic order, or give one to a crystal that really has none."], "caution": "Some of these results are doubtful; see the notes after them.", "structure": {"cell": {"a": 10.116, "c": 5.771}, "sites": [["Ag", "2a", 0, 0, 0], ["Gd", "6c", 0.1294, 0.3602, 0.4217], ["Ge", "2b", "1/3", "2/3", 0.8359], ["S", "2b", "1/3", "2/3", 0.2141], ["S", "6c", 0.1013, 0.2724, 0.9505], ["S", "6c", 0.1042, 0.5835, 0.6769]], "relaxed_in": "r²SCAN", "before_relaxation": {"source": "a guess, made by putting other elements into another crystal's structure, and relaxing or resizing it with learned potentials", "space_group": "P6_3", "cell": {"a": 10.136, "c": 5.751}, "sites": [["Ag", "2a", 0, 0, 0], ["Gd", "6c", 0.1271, 0.36, 0.4365], ["Ge", "2b", "1/3", "2/3", 0.8508], ["S", "2b", "1/3", "2/3", 0.2297], ["S", "6c", 0.0997, 0.2722, 0.9635], ["S", "6c", 0.1047, 0.5847, 0.692]]}}, "values": {"formation_energy_eV_per_atom": -1.611, "energy_above_hull_meV_per_atom": 0, "cohesive_energy_eV_per_atom": 4.9, "band_gap_eV": 2.12, "gap_is_direct": false, "least_direct_gap_eV": 2.17, "density_g_per_cm3": 5.69, "volume_Å3_per_atom": 21.31, "magnetic_order": "ferrimagnetic", "kind_of_order_is_decided_in_this_method": false, "net_moment_μB_per_formula_unit": 7.0, "dimensions_of_bonding": 3, "is_polar": true, "nearest_neighbours_Å": {"Ge–S": 2.18, "Ag–S": 2.43, "Gd–S": 2.81}, "neighbours": {"Ag": "3 S at 2.43 Å, 2 Ag at 2.89 Å and 3 Gd at 3.23 Å [AgS₃ trigonal plane]", "Gd": "8 S at 2.81 to 3.15 Å and 1 Ag at 3.23 Å", "Ge": "4 S (1 at 2.18 and 3 at 2.23 Å) [GeS₄ tetrahedron, angles 104 to 114°]", "S1": "1 Ge at 2.18 Å and 3 Gd at 2.98 Å", "S2": "1 Ag at 2.43 Å and 4 Gd at 2.83 to 3.15 Å", "S3": "1 Ge at 2.23 Å and 3 Gd (1 at 2.81, 1 at 2.92 and 1 at 3.04 Å)"}, "shortest_distances_of_other_pairs_Å": {"Gd–Ge": 3.63}, "lowest_mixture_of_other_formulas": [{"formula": "Gd2S3", "space_group": "Pnma", "share_of_atoms": 0.625, "formation_energy_eV_per_atom": -2.356, "structure_is_from": "the Materials Project"}, {"formula": "Ag2GeS3", "space_group": "Cc", "share_of_atoms": 0.25, "formation_energy_eV_per_atom": -0.301, "structure_is_from": "our own calculations"}, {"formula": "GeS2", "space_group": "P2_1/c", "share_of_atoms": 0.125, "formation_energy_eV_per_atom": -0.402, "structure_is_from": "the Materials Project"}], "energy_above_that_mixture_meV_per_atom": -12}, "notes_on_the_results": {"notes": ["DFT reaches this structure both by itself and after a learned potential has taken the relaxation's first steps. No distortion of lower symmetry was looked for, except any that an order of spins or orbitals brings, so the crystal may be unstable against one.", "The lowest orders that were compared lie within 1 meV per magnetic atom of each other, so in this method the crystal would order only below about 10 K, if at all, unless other pairs of spins couple more strongly.", "Through its 3 S, Ag shares edges with 3 Gd, and corners with 6 Gd. Through its 8 S, Gd shares faces with 2 Gd, edges with 1 Ag, 4 Gd and 1 Ge, and corners with 2 Ag, 6 Gd and 2 Ge. Through its 4 S, Ge shares edges with 3 Gd, and corners with 6 Gd.", "The formation energy is relative to fcc Ag, ferromagnetic hcp Gd, diamond Ge and orthorhombic S₈.", "The relaxed crystal is itself among the listed phases, one built by analogy with a form of Pr₃AgGeS₇.", "The magnetic order is undecided, since the lowest states are too close to rank with confidence.", "The band gap is indirect, from a point near k = (0, 0, 0.29) to a point near k = (0.25, 0.37, 0). Both edges of the gap belong to the majority spin. The least direct gap within one spin lies at a point near k = (0, 0, 0.33). Here k is in the reciprocal axes of the conventional cell."]}, "run_times": {"relaxation_and_ground_state": ["The learned potential PET-OMat, first guess at the structure, which DFT may not use (24 atoms): 12 s on 4 vCPUs (Intel Xeon).", "r²SCAN single point, 3 runs (24 atoms, 36 k-points, spin-polarised): from 56 s to 74 s (light settings) on 4 vCPUs (Intel Xeon), summing to 3.1 min.", "r²SCAN single point, 17 runs (spin-polarised): from 11 s (24 atoms, 36 k-points, light settings) to 2.5 min (48 atoms, 4×4×4 k-mesh) on 16 vCPUs, summing to 14 min.", "r²SCAN relaxation, 2 runs (24 atoms, spin-polarised): 17 s (16 k-points, 2 steps) and 68 s (36 k-points, 7 steps) on 16 vCPUs (Intel Xeon).", "r²SCAN single point with band energies, 4 runs (24 atoms, 128 k-points, spin-polarised): from 1.8 min (bands at 14 k-points) to 2.9 min (bands at 62 k-points) on 16 vCPUs (Intel Xeon), summing to 9.0 min.", "Together these used 6.8 vCPU-hours."]}}